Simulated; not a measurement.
{"material": "amorphous SiO₂/largely crystalline HfO₂ with an oxide layer of 50% Dy and 50% Sm", "family": "dipole layers between amorphous silica and largely crystalline hafnia", "design": {"dopant": "Dy", "codopant": "Sm", "share": 50}, "added_cations_1e14_per_cm2": {"Dy": 3.63, "Sm": 3.63}, "method": "Learned potentials made this structure. NEP89 quenched the two films, and PET-MAD relaxed them, and then, with every mass set to 25 u, melted the middle of the stack at 5000 K, held it at 3200 K for 4.5 ps, cooled it to 1400 K in 9 ps and then to 100 K, and relaxed it. r²SCAN in our DFT code at 500 eV (PAW, Γ point, dipole correction) then relaxed it for up to 12 steps, towards 0.12 eV/Å. Atoms tagged 0 stayed where the potentials put them, and those tagged 2 moved as one body. The undoped stacks' and crystalline oxides' values were calculated beforehand in our DFT code, with the same PAW files. A threshold shift is the vacuum step of a blank, which is the same stack with a layer of HfO₂, less this stack's. The learned potential is poor for open 4f shells, so it melted Y in place of Dy, and only the DFT relaxation tells the two apart. There Dy is trivalent, with its 4f electrons held in the core, so their levels are left out of the gap. The learned potential is poor for open 4f shells, so it melted Y in place of Sm, and only the DFT relaxation tells the two apart. There Sm is trivalent, with its 4f electrons held in the core, so their levels are left out of the gap.", "check_against_measurements": "This method missed its check: for six elements, differences between mean shifts were 0.32 V off, where 0.25 was allowed and predicting no change gives 0.44. That supports a large change's direction, and not its size. The other quantities are unchecked. Measured with Dy alone, in other stacks: about −0.25 V from a 1 nm cap, of which an unknown share reached the interface (Van Elshocht et al., Journal of Vacuum Science and Technology B 27, 209, 2009). No measured shift was compared for Sm.", "limits": "There is no silicon channel, gate metal or fixed charge, and the layer was put at the interface by hand. The potentials have no explicit long-range electrostatics. PET-MAD's energies favour large dipoles more than r²SCAN's do, so it probably exaggerates differences between layers. The slab's free faces can set its gap. The melt's height is fixed by an assumed volume for each oxide, which the added thickness mostly repeats.", "note": "This is one small glass. Its step scatters from glass to glass by 0.6 to 1.2 V, depending on the layer, so only the mean of many is a prediction. A state's shares are as our DFT code divides it among the atoms, and another division would give other shares.", "caution": "Some of these results are doubtful; see the notes after them.", "zero_of_the_shifts": "The blank only adds HfO₂ to HfO₂, which should shift nothing, yet its vacuum step lies 0.26 ± 0.05 V from that of the stack with no layer, for an unknown cause. So the zero of these shifts is unsure by about that much, and those from the blank were mostly more negative than the measured ones.", "threshold_shift_of_all_cells_V": {"mean": -0.524, "standard_error": 0.077, "cells": 128, "mean_from_the_stack_with_no_layer": -0.259}, "r2SCAN": {"vacuum_step_hafnia_less_silica_eV": -1.213, "slab_gap_eV": 3.888, "highest_filled_state_shares": {"Si": 0.0, "O": 0.94, "Hf": 0.03, "Dy": 0.02, "Sm": 0.0}, "lowest_empty_state_shares": {"Si": 0.0, "O": 0.41, "Hf": 0.59, "Dy": 0.0, "Sm": 0.0}, "threshold_shift_V": -0.64, "largest_force_left_eV_per_angstrom": 0.096, "dopants": {"Dy": {"effective_coordination_number": 5.8, "oxygen_bond_angstrom": 2.296, "share_of_its_oxygens_on_Si": 0.27, "share_of_its_oxygens_on_Hf": 0.73}, "Sm": {"effective_coordination_number": 5.27, "oxygen_bond_angstrom": 2.325, "share_of_its_oxygens_on_Si": 0.42, "share_of_its_oxygens_on_Hf": 0.68}}, "Si_O_Si_bridges": 43, "oxygens_on_one_Si": 10, "O_O_bonds": 0}, "structure_from_the_learned_potentials": {"cell_angstrom": [10.5, 10.5, 29.0], "elements": "Si Si Si O O O O O Si O O O O O O O O O Si O Si O O O Si O O O O O Si O Si O O Si Si O Si Si Si O O O Si O O O Si O O Si O Si Si O O O O O O O O Si O O O Si Si O Si Si Hf O O Hf Hf O Hf O O O O O O Hf O Hf O Hf Hf O O Hf Hf O O O O Hf O O Hf O O O O Hf Hf Hf O Hf O O O O O Hf O O O O O Hf O Hf Hf O Hf O O O Hf O Hf O O O O O Hf O O O O Dy O Sm Sm Dy Sm O O Sm O O O O Dy O O O O Dy", "tags": "10100011001001011011010010101011010110001111011001101101000110010101100012212221222112122222121212221112112111221111212111212122111122222121112111111111111111111111", "positions_angstrom": [[5.109, 9.028, 10.889], [5.356, 6.507, 5.727], [4.061, 1.146, 9.354], [4.18, 5.397, 5.566], [1.628, 4.806, 5.494], [1.114, 8.47, 7.661], [4.726, 2.411, 10.144], [6.906, 3.67, 10.634], [8.049, 5.33, 5.939], [6.78, 2.412, 8.392], [10.344, 1.877, 13.136], [6.089, 2.103, 5.875], [2.906, 4.525, 7.79], [2.031, 0.493, 12.608], [0.042, 10.028, 5.862], [7.668, 2.359, 12.771], [2.562, 5.201, 12.97], [6.75, 5.894, 5.134], [3.562, 5.407, 8.943], [4.578, 10.339, 10.096], [1.043, 8.726, 6.069], [5.462, 7.978, 9.674], [2.514, 9.02, 5.51], [9.442, 9.755, 8.195], [0.93, 0.872, 9.306], [4.476, 9.098, 7.413], [4.067, 8.515, 11.97], [7.927, 3.803, 6.447], [5.172, 2.188, 15.134], [8.487, 1.21, 6.644], [9.407, 5.732, 11.338], [2.474, 1.278, 9.362], [0.017, 8.71, 8.819], [2.036, 3.032, 11.928], [3.513, 2.834, 5.853], [1.078, 1.642, 12.056], [8.796, 1.5, 13.547], [0.571, 7.324, 5.408], [4.574, 1.642, 6.226], [4.758, 7.742, 8.247], [7.236, 3.819, 12.191], [0.295, 1.61, 10.612], [8.324, 10.441, 13.268], [5.964, 4.38, 13.014], [0.358, 5.767, 5.848], [0.396, 5.064, 11.366], [0.81, 9.776, 9.771], [5.62, 6.753, 7.31], [9.351, 6.058, 8.373], [2.829, 5.124, 10.357], [8.944, 5.298, 9.763], [4.083, 9.208, 5.832], [5.096, 4.741, 9.046], [1.894, 4.67, 11.6], [9.804, 0.37, 7.066], [9.776, 7.401, 9.218], [4.896, 7.964, 5.108], [0.142, 5.61, 7.468], [4.504, 1.344, 7.831], [9.421, 7.149, 12.073], [3.75, 10.408, 15.653], [0.369, 1.413, 7.771], [4.37, 0.25, 5.409], [5.889, 3.346, 9.458], [9.456, 5.36, 5.112], [1.708, 2.56, 17.826], [3.315, 7.041, 8.414], [5.195, 0.537, 15.291], [6.866, 9.628, 13.186], [8.207, 6.273, 7.259], [3.06, 4.377, 6.167], [7.349, 2.369, 6.856], [4.704, 8.133, 19.782], [9.941, 5.171, 23.836], [6.444, 7.978, 23.891], [9.766, 0.048, 17.37], [1.194, 9.129, 23.46], [9.943, 10.421, 23.837], [8.192, 3.879, 23.465], [2.557, 2.846, 15.085], [1.193, 7.659, 22.07], [1.191, 5.135, 21.878], [2.942, 5.172, 23.832], [8.801, 9.056, 18.345], [4.211, 4.777, 14.843], [2.943, 1.296, 22.362], [4.411, 2.002, 17.904], [8.195, 9.128, 23.465], [6.44, 2.729, 23.892], [6.442, 1.292, 22.367], [1.192, 3.879, 23.46], [8.19, 2.408, 22.078], [0.71, 4.781, 18.9], [2.944, 6.546, 22.362], [8.105, 7.874, 19.765], [4.701, 10.385, 21.879], [0.819, 0.712, 16.315], [2.944, 7.982, 23.887], [4.698, 5.136, 21.88], [4.693, 3.879, 23.462], [5.775, 4.161, 16.942], [8.24, 6.335, 18.469], [1.217, 8.478, 19.74], [8.193, 7.658, 22.076], [10.001, 2.214, 20.215], [3.222, 9.291, 19.11], [8.192, 5.132, 21.882], [2.412, 6.058, 14.849], [2.488, 5.82, 18.693], [3.848, 3.512, 16.498], [4.695, 7.66, 22.074], [9.94, 1.293, 22.364], [0.74, 10.144, 18.754], [6.326, 6.705, 16.477], [8.387, 1.491, 18.067], [6.419, 6.74, 20.302], [8.192, 10.383, 21.882], [8.031, 2.487, 19.763], [6.442, 5.169, 23.839], [1.352, 7.75, 14.261], [2.782, 7.072, 20.309], [9.032, 6.905, 15.847], [1.191, 10.385, 21.878], [1.326, 3.042, 19.702], [9.946, 7.981, 23.888], [4.676, 2.638, 19.759], [4.696, 9.129, 23.462], [1.19, 2.408, 22.07], [9.898, 5.734, 17.16], [6.609, 3.843, 19.342], [6.4, 1.463, 20.272], [10.001, 7.525, 20.348], [6.444, 6.543, 22.366], [4.693, 2.41, 22.072], [9.942, 6.544, 22.363], [6.443, 10.419, 23.84], [2.944, 10.422, 23.83], [4.504, 6.559, 18.558], [2.941, 2.732, 23.886], [6.454, 0.238, 16.24], [6.289, 5.67, 18.208], [2.936, 1.644, 20.218], [9.943, 2.731, 23.889], [9.17, 9.571, 15.78], [5.551, 10.462, 13.763], [2.608, 0.449, 17.668], [1.116, 7.266, 18.144], [5.758, 6.315, 14.469], [3.974, 3.246, 13.389], [2.992, 9.213, 13.704], [9.644, 8.042, 14.136], [8.486, 4.81, 12.332], [8.83, 1.948, 15.096], [7.236, 2.535, 16.465], [6.538, 9.357, 11.631], [0.677, 5.152, 15.651], [9.04, 3.968, 16.954], [2.925, 5.279, 16.841], [0.456, 2.839, 15.796], [3.28, 4.122, 19.569], [6.307, 8.744, 18.804], [7.081, 8.297, 14.098], [3.931, 7.404, 14.68], [7.355, 8.63, 16.632]]}, "structure_after_r2SCAN": {"cell_angstrom": [10.5, 10.5, 29.0], "elements": "Si Si Si O O O O O Si O O O O O O O O O Si O Si O O O Si O O O O O Si O Si O O Si Si O Si Si Si O O O Si O O O Si O O Si O Si Si O O O O O O O O Si O O O Si Si O Si Si Hf O O Hf Hf O Hf O O O O O O Hf O Hf O Hf Hf O O Hf Hf O O O O Hf O O Hf O O O O Hf Hf Hf O Hf O O O O O Hf O O O O O Hf O Hf Hf O Hf O O O Hf O Hf O O O O O Hf O O O O Dy O Sm Sm Dy Sm O O Sm O O O O Dy O O O O Dy", "tags": "10100011001001011011010010101011010110001111011001101101000110010101100012212221222112122222121212221112112111221111212111212122111122222121112111111111111111111111", "positions_angstrom": [[5.152, 9.067, 10.846], [5.356, 6.507, 5.727], [4.05, 1.176, 9.352], [4.18, 5.397, 5.566], [1.628, 4.806, 5.494], [1.114, 8.47, 7.661], [4.726, 2.441, 10.146], [6.93, 3.685, 10.6], [8.049, 5.33, 5.939], [6.78, 2.412, 8.392], [10.369, 1.948, 13.092], [6.089, 2.103, 5.875], [2.906, 4.525, 7.79], [2.138, 0.697, 12.507], [0.042, 10.028, 5.862], [7.659, 2.358, 12.723], [2.454, 5.389, 12.833], [6.75, 5.894, 5.134], [3.608, 5.411, 8.906], [4.555, 10.355, 10.065], [1.043, 8.726, 6.069], [5.482, 7.989, 9.656], [2.514, 9.02, 5.51], [9.442, 9.755, 8.195], [0.926, 0.879, 9.297], [4.476, 9.098, 7.413], [4.157, 8.538, 11.957], [7.927, 3.803, 6.447], [5.174, 2.333, 14.963], [8.487, 1.21, 6.644], [9.373, 5.758, 11.231], [2.464, 1.314, 9.361], [0.017, 8.71, 8.819], [1.896, 3.198, 11.801], [3.513, 2.834, 5.853], [1.076, 1.76, 11.986], [8.825, 1.568, 13.512], [0.571, 7.324, 5.408], [4.574, 1.642, 6.226], [4.758, 7.742, 8.247], [7.328, 3.834, 12.14], [0.251, 1.621, 10.574], [8.384, 10.518, 13.166], [6.099, 4.476, 12.943], [0.358, 5.767, 5.848], [0.442, 5.359, 11.06], [0.815, 9.78, 9.766], [5.62, 6.753, 7.31], [9.351, 6.058, 8.373], [2.952, 5.132, 10.338], [8.853, 5.282, 9.698], [4.083, 9.208, 5.832], [5.137, 4.738, 8.976], [1.851, 4.825, 11.475], [9.804, 0.37, 7.066], [9.794, 7.39, 9.218], [4.896, 7.964, 5.108], [0.142, 5.61, 7.468], [4.504, 1.344, 7.831], [9.203, 7.158, 11.958], [3.797, 10.562, 15.516], [0.369, 1.413, 7.771], [4.37, 0.25, 5.409], [5.906, 3.358, 9.442], [9.456, 5.36, 5.112], [1.941, 2.822, 17.586], [3.315, 7.041, 8.414], [5.228, 0.697, 15.127], [6.897, 9.762, 13.071], [8.207, 6.273, 7.259], [3.06, 4.377, 6.167], [7.349, 2.369, 6.856], [4.84, 8.327, 19.598], [10.107, 5.258, 23.587], [6.61, 8.064, 23.642], [9.892, 0.215, 17.239], [1.36, 9.216, 23.211], [10.109, 10.507, 23.588], [8.357, 3.965, 23.216], [2.559, 2.97, 14.869], [1.359, 7.746, 21.82], [1.357, 5.221, 21.629], [3.107, 5.258, 23.582], [8.957, 9.196, 18.181], [4.149, 4.901, 14.578], [3.109, 1.382, 22.112], [4.612, 2.205, 17.671], [8.36, 9.214, 23.215], [6.605, 2.815, 23.643], [6.608, 1.378, 22.118], [1.358, 3.966, 23.21], [8.356, 2.494, 21.829], [0.856, 4.982, 18.713], [3.109, 6.632, 22.112], [8.255, 8.004, 19.566], [4.867, 10.471, 21.63], [0.932, 0.919, 16.213], [3.109, 8.068, 23.638], [4.864, 5.222, 21.631], [4.859, 3.965, 23.213], [5.755, 4.49, 16.609], [8.363, 6.458, 18.315], [1.369, 8.653, 19.553], [8.359, 7.745, 21.826], [10.192, 2.417, 19.973], [3.358, 9.473, 18.941], [8.358, 5.218, 21.632], [2.433, 6.222, 14.687], [2.642, 6.025, 18.47], [3.834, 3.669, 16.276], [4.861, 7.746, 21.824], [10.106, 1.379, 22.115], [0.884, 10.334, 18.614], [6.467, 6.976, 16.369], [8.506, 1.597, 17.959], [6.541, 6.86, 20.07], [8.358, 10.469, 21.633], [8.222, 2.712, 19.554], [6.608, 5.256, 23.589], [1.417, 7.934, 14.066], [2.945, 7.241, 20.105], [9.106, 7.083, 15.749], [1.357, 10.471, 21.628], [1.51, 3.255, 19.483], [10.112, 8.067, 23.638], [4.84, 2.818, 19.529], [4.862, 9.216, 23.213], [1.356, 2.494, 21.821], [10.001, 5.89, 17.029], [6.75, 3.953, 18.925], [6.573, 1.686, 20.054], [10.162, 7.644, 20.129], [6.61, 6.629, 22.116], [4.859, 2.496, 21.823], [10.108, 6.63, 22.114], [6.609, 10.506, 23.591], [3.11, 10.508, 23.581], [4.618, 6.792, 18.321], [3.106, 2.818, 23.636], [6.478, 0.394, 16.082], [6.382, 5.872, 17.991], [3.1, 1.802, 19.952], [10.109, 2.817, 23.64], [9.277, 9.781, 15.64], [5.587, 10.63, 13.601], [2.733, 0.646, 17.528], [1.286, 7.475, 17.936], [5.819, 6.422, 14.372], [3.994, 3.298, 13.116], [3.055, 9.345, 13.628], [9.679, 8.205, 13.966], [8.703, 4.66, 12.241], [8.868, 2.071, 15.037], [7.187, 2.711, 16.428], [6.592, 9.458, 11.519], [0.717, 5.304, 15.486], [9.154, 4.11, 16.886], [2.986, 5.461, 16.629], [0.489, 2.999, 15.612], [3.458, 4.32, 19.349], [6.468, 8.939, 18.673], [7.09, 8.477, 14.028], [3.947, 7.56, 14.653], [7.452, 8.876, 16.496]]}, "notes_on_the_results": {"known_limit": "Where our DFT code holds a lanthanide's 4f shell in the core, it uses pslibrary's PAW files with an added f projector. That projector was set by agreement with VASP, so a repeat in VASP isn't wholly independent. "}, "run_times": ["melt and quench of 2 cells with the learned potential PET-MAD, 64 runs (164 atoms): 3,714 to 6,602 s each on 4 vCPUs (AMD EPYC).", "r²SCAN relaxation in our DFT code, 128 runs (164 atoms): 125 to 1,239 s each on 16 vCPUs (AMD EPYC, Intel Xeon).", "HSE06 single point in our DFT code, 4 runs (164 atoms): 522 to 854 s each on 16 vCPUs (AMD EPYC, Intel Xeon)."]}